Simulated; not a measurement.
{"formula": "Sr3ZrV2O9", "space_group": "C2", "property": "Bader charges", "method": {"name": "r²SCAN+U (U = 1 eV on V), with Bader's analysis of the density", "program": "our DFT code", "known_error": "In our tests on over 100 crystals, our DFT code's and VASP's mean charges of an element differed by 0.01 e in the median, and by about 0.3 e at most, in perchlorates, where our DFT code's match a calculation with all the electrons."}, "notes": ["Sites are numbered by element in the order of the structure's list, and are given only where an element's atoms differ by 0.05 e or more.", "A Bader charge is not an oxidation state: in a salt it's usually smaller, and in an alloy it also counts how the atoms share the space.", "Our own script averages the atoms' charges, and gives any maximum of the density on a bond between two like atoms of a non-metal or metalloid to those atoms.", "The remaining notes are on the crystal's structure and ground state.", "r²SCAN+U can choose the wrong magnetic order, or give one to a crystal that really has none.", "A U can give moments to a compound with one d electron that really has none, as it does the metal SrVO₃, and VO₂, whose ions really pair.", "With a U, an order of the d orbitals can distort a crystal far more than it really does."], "values": {"mean_charges_e": {"Sr": 1.63, "Zr": 2.6, "V": 2.22, "O": -1.33}, "charges_of_unlike_sites_e": {"O1": -1.33, "O2": -1.34, "O3": -1.33, "O4": -1.37, "O5": -1.26}, "mean_basin_volumes_Å3": {"Sr": 15.9, "Zr": 9.5, "V": 6.7, "O": 12.8}}, "structure": {"cell": {"a": 9.733, "b": 5.561, "c": 6.856, "beta": 90.95}, "sites": [["Sr", "2a", 0, 0, 0], ["Sr", "4c", 0.1658, 0.4996, 0.327], ["Zr", "2b", 0, 0.9988, 0.5], ["V", "4c", 0.1665, 0.4971, 0.8409], ["O", "2a", 0, 0.5125, 0], ["O", "4c", 0.0868, 0.2521, 0.6805], ["O", "4c", 0.0898, 0.7326, 0.6737], ["O", "4c", 0.1701, 0.9962, 0.3249], ["O", "4c", 0.2499, 0.2827, 0.0049]], "relaxed_in": "r²SCAN+U (U = 1 eV on V)", "starting_structure": "a calculated one from the Alexandria database"}, "ground_state": {"method": "r²SCAN+U", "program": "our DFT code", "energy_above_hull_meV_per_atom": 20, "magnetic_order": "antiferromagnetic"}, "notes_on_the_results": {"notes": ["The remaining notes are on the crystal's structure and ground state.", "The crystal's relaxation began in space group P-3m1 with 15 atoms in the primitive cell, and didn't keep that symmetry."]}, "run_times": {"this_property": ["Our DFT code, r²SCAN+U single point with Bader charges (30 atoms, 120 k-points, spin-polarised): 96 s on 16 vCPUs (AMD EPYC)."]}}